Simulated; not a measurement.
{"formula": "Er2FeC4", "space_group": "Ibam", "property": "plasma frequency and Fermi velocity", "method": {"name": "r²SCAN", "program": "Our DFT code and BoltzTraP2 26.3.1", "known_error": "In our tests on 28 metals, its plasma frequencies missed the measured ones by 13% in the median and were mostly too high, most of all in the magnets Fe and FeSn, at 1.7 and 2.6 times the measured."}, "notes": ["BoltzTraP2 interpolated the bands from 1264 irreducible k-points. The sums over the Fermi surface are at 300 K, without spin–orbit coupling. The plasma frequency is Drude's, unscreened. All electrons are taken to have one mean free path λ, which isn't calculated. Correlations that make electrons heavier are left out.", "These are the figures of the magnetic order that is given, and can change much with that order.", "The remaining notes are on the crystal's structure and ground state.", "Er is calculated as trivalent, with its 4f electrons held in the core, so their moment and levels are left out. Its PAW file is pslibrary's, regenerated with an added f projector that was set by agreement with VASP."], "caution": "Some of these results are doubtful; see the notes after them.", "structure": {"cell": {"a": 7.424, "b": 9.462, "c": 4.958}, "sites": [["Er", "8j", 0.1562, 0.3556, 0], ["Fe", "4a", 0, 0, 0.25], ["C", "8j", 0.161, 0.6294, 0], ["C", "8j", 0.1665, 0.078, 0]], "relaxed_in": "r²SCAN", "starting_structure": "a calculated one from the Materials Project"}, "values": {"plasma_frequency_eV": 0.43, "rms_fermi_velocity_1e5_m_per_s": 2.03, "resistivity_times_mean_free_path_1e-16_ohm_m2": 579, "lowest_plasma_frequency_eV": 0.34, "highest_plasma_frequency_eV": 0.56, "resistivity_times_mean_free_path_along_best_axis_1e-16_ohm_m2": 365, "resistivity_times_mean_free_path_along_worst_axis_1e-16_ohm_m2": 906}, "ground_state": {"method": "r²SCAN", "program": "our DFT code", "energy_above_hull_meV_per_atom": 0, "magnetic_order_without_4f_moments": "antiferromagnetic"}, "notes_on_the_results": {"notes": ["The plasma frequency is 0.56 eV along a, 0.36 along c and 0.34 along b, with a root mean square of 0.43. On their own k-mesh, these sums have 0.022 states per eV and atom at the Fermi level.", "The resistivity times λ is 365 × 10⁻¹⁶ Ω m² along a, 748 along c and 906 along b, with a harmonic mean of 579.", "In this method it has few carriers, whose number rests on a slight overlap of the bands, so these figures are only rough.", "The remaining notes are on the crystal's structure and ground state.", "DFT often gives a metal weak moments, outside its 4f shells, that the real one lacks, so this one's may not be real."]}, "run_times": {"this_property": ["Our DFT code, r²SCAN single point with band energies, 9 runs (28 atoms, 288 k-points, spin-polarised): from 59 s (bands at 58 k-points) to 2.1 min (bands at 320 k-points) on 16 vCPUs (AMD EPYC), summing to 14 min.", "BoltzTraP2, band interpolation and Boltzmann transport, 4 runs (28 atoms, 10 bands): from 3 s (58 irreducible k-points) to 12 s (1,264 irreducible k-points) on 4 vCPUs, summing to 21 s.", "Together these used 3.7 vCPU-hours."]}}